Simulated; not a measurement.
{"material": "amorphous SiO₂/largely crystalline HfO₂ with an oxide layer of 75% B and 25% Pm", "family": "dipole layers between amorphous silica and largely crystalline hafnia", "design": {"dopant": "B", "codopant": "Pm", "share": 25}, "added_cations_1e14_per_cm2": {"B": 5.44, "Pm": 1.81}, "method": "Learned potentials made this structure. NEP89 quenched the two films, and PET-MAD relaxed them, and then, with every mass set to 25 u, melted the middle of the stack at 5000 K, held it at 3200 K for 4.5 ps, cooled it to 1400 K in 9 ps and then to 100 K, and relaxed it. r²SCAN in our DFT code at 500 eV (PAW, Γ point, dipole correction) then relaxed it for up to 12 steps, towards 0.12 eV/Å. Atoms tagged 0 stayed where the potentials put them, and those tagged 2 moved as one body. The undoped stacks' and crystalline oxides' values were calculated beforehand in our DFT code, with the same PAW files. A threshold shift is the vacuum step of a blank, which is the same stack with a layer of HfO₂, less this stack's. The learned potential is poor for open 4f shells, so it melted La in place of Pm, and only the DFT relaxation tells the two apart. There Pm is trivalent, with its 4f electrons held in the core, so their levels are left out of the gap.", "check_against_measurements": "This method missed its check: for six elements, differences between mean shifts were 0.32 V off, where 0.25 was allowed and predicting no change gives 0.44. That supports a large change's direction, and not its size. The other quantities are unchecked. No measured shift was compared for B. No measured shift was compared for Pm.", "limits": "There is no silicon channel, gate metal or fixed charge, and the layer was put at the interface by hand. The potentials have no explicit long-range electrostatics. PET-MAD's energies favour large dipoles more than r²SCAN's do, so it probably exaggerates differences between layers. The slab's free faces can set its gap. The melt's height is fixed by an assumed volume for each oxide, which the added thickness mostly repeats.", "note": "This is one small glass. Its step scatters from glass to glass by 0.6 to 1.2 V, depending on the layer, so only the mean of many is a prediction. A state's shares are as our DFT code divides it among the atoms, and another division would give other shares.", "caution": "Some of these results are doubtful; see the notes after them.", "zero_of_the_shifts": "The blank only adds HfO₂ to HfO₂, which should shift nothing, yet its vacuum step lies 0.26 ± 0.05 V from that of the stack with no layer, for an unknown cause. So the zero of these shifts is unsure by about that much, and those from the blank were mostly more negative than the measured ones.", "threshold_shift_of_all_cells_V": {"mean": -0.311, "standard_error": 0.077, "cells": 128, "mean_from_the_stack_with_no_layer": -0.047}, "r2SCAN": {"vacuum_step_hafnia_less_silica_eV": -1.135, "slab_gap_eV": 4.353, "highest_filled_state_shares": {"O": 0.95, "Si": 0.0, "Hf": 0.05, "B": 0.0, "Pm": 0.0}, "lowest_empty_state_shares": {"O": 0.38, "Si": 0.0, "Hf": 0.61, "B": 0.0, "Pm": 0.0}, "threshold_shift_V": -0.385, "largest_force_left_eV_per_angstrom": 0.083, "dopants": {"B": {"effective_coordination_number": 2.78, "oxygen_bond_angstrom": 1.351, "share_of_its_oxygens_on_Si": 0.19, "share_of_its_oxygens_on_Hf": 0.69}, "Pm": {"effective_coordination_number": 4.21, "oxygen_bond_angstrom": 2.284, "share_of_its_oxygens_on_Si": 0.33, "share_of_its_oxygens_on_Hf": 0.56}}, "Si_O_Si_bridges": 44, "oxygens_on_one_Si": 8, "O_O_bonds": 0}, "structure_from_the_learned_potentials": {"cell_angstrom": [10.5, 10.5, 29.0], "elements": "O Si O Si O O O Si O O Si Si O O Si Si O Si O Si O O O O O O Si O O Si Si O Si O O O O O O O O O Si O Si Si Si Si O O O O O O O O Si Si O O O O Si Si O O Si O O O O Si O O Hf O Hf O O O O O O O Hf Hf O Hf O O O O O O O O O O O Hf O Hf O O O Hf Hf O Hf O Hf O O O O Hf O O O O O Hf Hf Hf O Hf O Hf O O O O O Hf Hf O Hf Hf Hf O Hf O Hf O B Pm Pm O B O O O O O B O O O B O O B O B", "tags": "10011010111001110001011000111001110010000001100101111000100010110011111012112111111111122212211122222221211122212221212122211111222121122221112211111111111111111111", "positions_angstrom": [[6.541, 9.55, 18.778], [8.084, 5.656, 6.629], [2.458, 1.23, 7.825], [0.717, 1.504, 11.947], [3.93, 6.04, 9.94], [4.621, 7.228, 5.534], [2.525, 3.016, 9.872], [8.967, 0.831, 7.213], [6.785, 7.448, 12.425], [5.905, 7.575, 10.033], [2.998, 3.257, 11.404], [7.81, 8.662, 6.83], [7.625, 8.585, 8.463], [8.32, 6.672, 10.592], [2.996, 6.234, 11.25], [6.471, 9.016, 9.512], [8.011, 5.58, 8.257], [2.859, 3.557, 5.796], [8.404, 7.239, 6.302], [6.75, 6.576, 10.997], [5.014, 1.647, 7.271], [10.455, 8.19, 13.213], [10.003, 2.542, 11.937], [6.356, 9.006, 6.198], [0.539, 3.223, 7.993], [4.599, 8.04, 7.997], [6.048, 3.371, 10.884], [9.272, 4.316, 10.213], [6.231, 5.039, 10.894], [5.016, 5.669, 5.948], [3.93, 6.607, 8.423], [6.944, 9.684, 10.916], [1.23, 7.384, 9.24], [2.594, 4.774, 11.808], [9.648, 1.973, 6.264], [4.716, 5.544, 7.526], [0.985, 0.793, 10.507], [10.43, 6.488, 8.981], [6.643, 5.344, 5.864], [5.637, 10.237, 8.787], [2.336, 6.854, 8.181], [2.965, 3.714, 7.407], [6.07, 1.26, 8.418], [7.415, 2.886, 11.606], [6.872, 9.126, 12.438], [10.417, 3.417, 6.474], [4.815, 8.59, 6.468], [6.578, 0.344, 17.671], [9.85, 0.458, 8.507], [9.719, 9.538, 10.909], [4.97, 5.172, 19.772], [2.121, 2.233, 12.328], [1.715, 7.092, 10.76], [3.967, 4.629, 5.201], [7.546, 1.38, 7.771], [0.984, 8.976, 9.073], [9.854, 9.474, 12.538], [3.644, 0.997, 6.683], [3.87, 9.921, 6.253], [9.304, 4.615, 6.244], [4.605, 3.087, 11.604], [1.226, 3.705, 5.492], [9.071, 5.745, 9.485], [8.87, 3.676, 11.683], [8.76, 9.914, 6.425], [3.258, 1.998, 5.436], [0.11, 10.183, 9.701], [8.032, 2.869, 16.132], [5.963, 2.455, 9.533], [8.803, 4.762, 12.829], [0.196, 0.346, 13.026], [2.073, 2.758, 8.359], [3.783, 7.103, 12.355], [3.299, 8.983, 21.977], [5.112, 3.416, 18.494], [10.289, 7.334, 18.197], [1.547, 7.869, 22.263], [1.643, 1.956, 16.227], [3.446, 1.967, 17.986], [1.599, 7.555, 20.115], [9.816, 5.729, 15.807], [8.604, 4.931, 19.835], [5.338, 7.797, 19.989], [6.746, 1.85, 18.298], [3.252, 0.98, 19.762], [1.614, 3.214, 17.856], [3.437, 4.459, 17.868], [10.297, 10.456, 23.366], [8.546, 4.054, 23.792], [5.045, 4.053, 23.799], [2.819, 7.128, 17.891], [8.549, 1.248, 23.741], [1.549, 9.308, 23.79], [7.949, 10.351, 16.941], [7.214, 7.321, 15.494], [1.54, 10.288, 19.443], [10.296, 8.984, 21.976], [8.546, 9.306, 23.792], [5.046, 6.496, 23.742], [3.298, 5.203, 23.368], [10.294, 1.206, 21.781], [3.299, 10.453, 23.368], [1.544, 6.498, 23.735], [5.267, 0.286, 16.77], [1.543, 1.249, 23.738], [1.42, 8.7, 18.201], [10.27, 6.063, 19.719], [10.342, 9.492, 17.112], [6.797, 10.454, 23.368], [3.299, 3.734, 21.977], [8.545, 2.618, 22.266], [2.516, 9.666, 16.836], [6.793, 3.735, 21.978], [3.299, 1.207, 21.786], [5.047, 9.304, 23.795], [8.481, 3.31, 18.461], [6.792, 6.457, 21.786], [5.641, 9.799, 13.193], [6.794, 8.985, 21.976], [1.568, 2.32, 19.929], [10.296, 6.456, 21.782], [8.546, 7.869, 22.266], [6.795, 5.203, 23.37], [3.387, 0.73, 16.192], [4.756, 2.409, 20.154], [3.108, 6.068, 19.672], [8.476, 7.473, 20.062], [3.384, 5.942, 16.4], [1.55, 4.056, 23.792], [3.298, 6.457, 21.784], [5.05, 1.247, 23.744], [4.352, 9.886, 19.49], [8.548, 6.495, 23.736], [10.302, 0.969, 19.743], [6.866, 6.095, 19.629], [10.298, 3.732, 21.977], [5.047, 7.867, 22.267], [1.548, 2.618, 22.264], [10.298, 5.204, 23.365], [3.084, 6.327, 14.499], [8.645, 8.678, 18.185], [10.15, 1.954, 17.936], [5.046, 2.616, 22.268], [6.795, 1.209, 21.784], [6.765, 3.026, 16.093], [9.966, 0.789, 15.893], [8.878, 6.672, 14.014], [9.175, 9.938, 19.547], [4.466, 9.704, 13.901], [8.288, 9.562, 13.14], [7.149, 7.119, 17.845], [6.822, 4.447, 18.249], [5.28, 6.356, 16.555], [1.508, 4.949, 19.605], [5.409, 9.062, 19.435], [10.16, 4.485, 17.841], [5.51, 3.185, 16.177], [1.463, 4.841, 16.473], [3.611, 7.289, 13.707], [3.97, 8.474, 14.273], [3.815, 0.312, 14.306], [6.545, 6.923, 16.562], [8.796, 2.35, 20.138], [0.101, 5.101, 16.622]]}, "structure_after_r2SCAN": {"cell_angstrom": [10.5, 10.5, 29.0], "elements": "O Si O Si O O O Si O O Si Si O O Si Si O Si O Si O O O O O O Si O O Si Si O Si O O O O O O O O O Si O Si Si Si Si O O O O O O O O Si Si O O O O Si Si O O Si O O O O Si O O Hf O Hf O O O O O O O Hf Hf O Hf O O O O O O O O O O O Hf O Hf O O O Hf Hf O Hf O Hf O O O O Hf O O O O O Hf Hf Hf O Hf O Hf O O O O O Hf Hf O Hf Hf Hf O Hf O Hf O B Pm Pm O B O O O O O B O O O B O O B O B", "tags": "10011010111001110001011000111001110010000001100101111000100010110011111012112111111111122212211122222221211122212221212122211111222121122221112211111111111111111111", "positions_angstrom": [[6.89, 9.31, 18.639], [8.084, 5.656, 6.629], [2.458, 1.23, 7.825], [0.751, 1.507, 11.94], [3.941, 6.022, 9.928], [4.621, 7.228, 5.534], [2.53, 3.031, 9.868], [8.967, 0.831, 7.213], [6.889, 7.435, 12.444], [5.914, 7.594, 10.068], [3.012, 3.276, 11.398], [7.81, 8.662, 6.83], [7.625, 8.585, 8.463], [8.343, 6.681, 10.571], [3.014, 6.238, 11.237], [6.49, 9.025, 9.523], [8.011, 5.58, 8.257], [2.859, 3.557, 5.796], [8.404, 7.239, 6.302], [6.784, 6.588, 11.012], [5.014, 1.647, 7.271], [10.588, 8.167, 13.179], [10.017, 2.52, 11.916], [6.356, 9.006, 6.198], [0.539, 3.223, 7.993], [4.599, 8.04, 7.997], [6.065, 3.386, 10.874], [9.288, 4.304, 10.189], [6.254, 5.054, 10.898], [5.016, 5.669, 5.948], [3.93, 6.607, 8.423], [7.047, 9.674, 10.9], [1.231, 7.385, 9.24], [2.596, 4.787, 11.811], [9.648, 1.973, 6.264], [4.716, 5.544, 7.526], [1.014, 0.806, 10.492], [10.43, 6.488, 8.981], [6.643, 5.344, 5.864], [5.637, 10.237, 8.787], [2.336, 6.854, 8.181], [2.965, 3.714, 7.407], [6.07, 1.26, 8.418], [7.434, 2.896, 11.586], [7.013, 9.106, 12.424], [10.417, 3.417, 6.474], [4.815, 8.59, 6.468], [6.947, 0.121, 17.552], [9.85, 0.458, 8.507], [9.78, 9.543, 10.923], [5.374, 4.907, 19.723], [2.144, 2.246, 12.323], [1.728, 7.092, 10.756], [3.967, 4.629, 5.201], [7.546, 1.38, 7.771], [0.984, 8.976, 9.073], [9.954, 9.456, 12.542], [3.644, 0.997, 6.683], [3.87, 9.921, 6.253], [9.304, 4.615, 6.244], [4.619, 3.114, 11.593], [1.226, 3.705, 5.492], [9.077, 5.74, 9.477], [8.895, 3.664, 11.659], [8.76, 9.914, 6.425], [3.258, 1.998, 5.436], [0.13, 10.195, 9.696], [8.433, 2.609, 16.043], [5.967, 2.461, 9.528], [8.855, 4.76, 12.793], [0.279, 0.342, 13.042], [2.073, 2.758, 8.359], [3.837, 7.106, 12.309], [3.708, 8.68, 21.895], [5.512, 3.17, 18.437], [10.69, 7.127, 18.093], [1.956, 7.566, 22.181], [1.958, 1.735, 16.193], [3.81, 1.765, 17.922], [1.995, 7.268, 20.027], [10.315, 5.552, 15.572], [9.028, 4.679, 19.756], [5.738, 7.544, 19.89], [7.14, 1.616, 18.202], [3.641, 0.723, 19.683], [1.988, 3.027, 17.815], [3.846, 4.247, 17.829], [10.706, 10.153, 23.284], [8.955, 3.751, 23.71], [5.454, 3.75, 23.717], [3.247, 6.898, 17.811], [8.958, 0.945, 23.659], [1.958, 9.005, 23.707], [8.341, 10.147, 16.849], [7.644, 7.205, 15.481], [1.918, 10.037, 19.381], [10.705, 8.681, 21.894], [8.955, 9.003, 23.71], [5.456, 6.193, 23.66], [3.707, 4.9, 23.286], [10.703, 0.903, 21.699], [3.708, 10.15, 23.286], [1.953, 6.194, 23.652], [5.642, 0.116, 16.636], [1.952, 0.946, 23.656], [1.826, 8.475, 18.115], [10.662, 5.853, 19.618], [10.746, 9.313, 17.046], [7.206, 10.151, 23.286], [3.708, 3.431, 21.895], [8.954, 2.315, 22.184], [2.926, 9.451, 16.782], [7.202, 3.432, 21.896], [3.708, 0.904, 21.704], [5.456, 9.002, 23.713], [8.886, 3.085, 18.4], [7.201, 6.154, 21.704], [5.806, 9.829, 13.16], [7.204, 8.682, 21.894], [1.961, 2.061, 19.874], [10.706, 6.153, 21.699], [8.955, 7.566, 22.183], [7.204, 4.9, 23.288], [3.719, 0.55, 16.154], [5.163, 2.118, 20.069], [3.507, 5.795, 19.575], [8.895, 7.212, 19.98], [3.81, 5.718, 16.334], [1.959, 3.752, 23.709], [3.707, 6.154, 21.702], [5.459, 0.944, 23.662], [4.69, 9.599, 19.351], [8.957, 6.192, 23.654], [10.685, 0.711, 19.668], [7.271, 5.838, 19.561], [10.707, 3.429, 21.894], [5.456, 7.564, 22.185], [1.958, 2.315, 22.182], [10.707, 4.9, 23.283], [3.41, 6.267, 14.497], [9.04, 8.47, 18.086], [10.528, 1.756, 17.894], [5.455, 2.314, 22.186], [7.204, 0.906, 21.702], [7.168, 2.805, 16.022], [10.33, 0.634, 15.892], [9.18, 6.572, 13.99], [9.537, 9.693, 19.483], [4.621, 9.696, 13.821], [8.409, 9.532, 13.14], [7.563, 6.869, 17.792], [7.219, 4.212, 18.189], [5.708, 6.145, 16.464], [1.88, 4.686, 19.463], [5.771, 8.798, 19.305], [10.497, 4.298, 17.654], [5.923, 3.01, 16.117], [1.887, 4.633, 16.411], [3.801, 7.266, 13.674], [4.164, 8.459, 14.204], [3.95, 0.298, 14.212], [6.961, 6.729, 16.516], [9.191, 2.092, 20.066], [0.512, 4.909, 16.461]]}, "notes_on_the_results": {"known_limit": "Where our DFT code holds a lanthanide's 4f shell in the core, it uses pslibrary's PAW files with an added f projector. That projector was set by agreement with VASP, so a repeat in VASP isn't wholly independent. "}, "run_times": ["melt and quench of 2 cells with the learned potential PET-MAD, 64 runs (164 atoms): 3,337 to 7,454 s each on 4 vCPUs (AMD EPYC).", "r²SCAN relaxation in our DFT code, 128 runs (164 atoms): 127 to 736 s each on 16 vCPUs (AMD EPYC, Intel Xeon).", "HSE06 single point in our DFT code, 4 runs (164 atoms): 388 to 731 s each on 16 vCPUs (AMD EPYC, Intel Xeon)."]}